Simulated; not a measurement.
{"formula": "Sc6PS5", "space_group": "C2/m", "property": "surface energy and work function", "of": {"face": "(1 0 -1)", "termination": "Sc6PS5, with Sc6PS5 at 2.62 Å beneath it as cut"}, "method": {"name": "r²SCAN on a slab", "program": "dft", "known_error": "In our r²SCAN tests, work functions were 0.2 eV too low on average and up to 0.7 (37 faces of 16 crystals), and five elements' mean surface energies within 21% of measurement; compounds' are untested."}, "notes": ["The surface stress is rough: in our test on one face of a metal, it went from 0.8 to 1.9 N/m with the mesh and the thickness.", "The cut breaks 12.2 Sc–S (2.62 to 2.69 Å), 9.7 Sc–Sc (3.59 Å) and 2.4 Sc–P (2.54 Å) bonds per nm², for the two new faces together.", "The slab is bare and stoichiometric. A learned potential (PET-OMat) chose its cut and starting positions, from which r²SCAN relaxed it. A reconstruction may have been missed, and no other thickness was tried."], "structure": {"cell": {"a": 6.404, "b": 11.103, "c": 6.416, "beta": 109.43}, "sites": [["Sc", "4i", 0.2436, 0, 0.7587], ["Sc", "8j", 0.2429, 0.162, 0.2432], ["P", "2a", 0, 0, 0], ["S", "2d", 0, 0.5, 0.5], ["S", "4g", 0, 0.3333, 0], ["S", "4h", 0, 0.1686, 0.5]], "relaxed_in": "r²SCAN", "starting_structure": "a calculated one from the Alexandria database", "slab": {"atoms": 48, "thickness_A": 10.5, "surface_cell": {"a": 7.41, "b": 11.1, "gamma": 90.0}}}, "values": {"surface_energy_J_per_m2": 0.7, "work_function_eV": 2.78, "tensile_surface_stress_averaged_over_directions_N_per_m": 1.9, "outer_atoms_move_out_from_slab_middle_A": {"Sc": {"least": -0.29, "greatest": -0.11}, "S": 0.11, "P": 0.17}}, "ground_state": {"method": "r²SCAN", "program": "dft", "energy_above_hull_meV_per_atom": 1, "magnetic_order": "none"}, "run_times": {"this_property": ["The learned potential PET-OMat, first guess at the structure, which DFT may not use (12 atoms): 8 s on 4 vCPUs (AMD EPYC).", "The learned potential PET-OMat, screening and relaxations of candidate slabs, 3 runs (at most 112 atoms): from 22 s (1 face) to 4.4 min (17 faces) on 16 vCPUs (AMD EPYC), summing to 5.3 min.", "r²SCAN relaxation in a fixed cell, 3 runs (cell with vacuum, 5 steps): from 35 s (24 atoms, 36 k-points) to 1.7 min (48 atoms, 20 k-points) on 16 vCPUs (Intel Xeon), summing to 3.8 min.", "r²SCAN single point, 6 runs: from 22 s (24 atoms, 81 k-points, cell with vacuum) to 85 s (48 atoms, 40 k-points, cell with vacuum) on 16 vCPUs, summing to 5.2 min.", "Together these used 3.8 vCPU-hours.", "These runs were for 3 cuts of its faces together."]}}